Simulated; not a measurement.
{"formula": "Tb4GaSbS9", "space_group": "Aea2", "property": "Bader charges", "method": {"name": "r²SCAN, with Bader's analysis of the density", "program": "our DFT code", "known_error": "In our tests on ten compounds of lanthanides with 4f in the core, our DFT code's charge on the lanthanide was 0.03 to 0.08 e higher than VASP's, and no other element's differed by more."}, "notes": ["Sites are numbered by element in the order of the structure's list, and are given only where an element's atoms differ by 0.05 e or more.", "A Bader charge is not an oxidation state: in a salt it's usually smaller, and in an alloy it also counts how the atoms share the space.", "Our own script averages the atoms' charges, and gives any maximum of the density on a bond between two like atoms of a non-metal or metalloid to those atoms.", "The values leave out spin–orbit coupling.", "The remaining notes are on the crystal's structure and ground state.", "Tb is calculated as trivalent, with its 4f electrons held in the core, so their moment and levels are left out. Its PAW file is pslibrary's, regenerated with an added f projector that was set by agreement with VASP.", "The gap in r²SCAN is usually too narrow, but the 4f levels that are left out, above all Pr's and Tb's, can really lie inside a wide gap, and make the real one narrower still.", "The ground state's values with spin–orbit coupling are our DFT code's without it, plus the changes that VASP finds in r²SCAN, since our DFT code can't add it with our PAW files that hold 4f electrons in the core."], "structure": {"cell": {"a": 13.535, "b": 13.895, "c": 14.151}, "sites": [["Tb", "8b", 0.0997, 0.1719, 0], ["Tb", "8b", 0.104, 0.1096, 0.4526], ["Tb", "8b", 0.1857, 0.1661, 0.7187], ["Tb", "8b", 0.1878, 0.3904, 0.4916], ["Ga", "8b", 0.0906, 0.3949, 0.2272], ["Sb", "8b", 0.114, 0.4207, 0.7635], ["S", "4a", 0, 0, 0.0078], ["S", "4a", 0, 0, 0.6349], ["S", "8b", 0.0125, 0.1927, 0.8199], ["S", "8b", 0.0694, 0.2538, 0.5751], ["S", "8b", 0.0816, 0.0941, 0.2561], ["S", "8b", 0.0997, 0.4093, 0.9361], ["S", "8b", 0.1886, 0.3011, 0.1324], ["S", "8b", 0.1972, 0.4867, 0.3154], ["S", "8b", 0.2444, 0.2324, 0.3868], ["S", "8b", 0.2466, 0.0579, 0.0711]], "relaxed_in": "r²SCAN", "starting_structure": "a measured one from the Crystallography Open Database"}, "values": {"mean_charges_e": {"Tb": 1.97, "Ga": 1.34, "Sb": 1.23, "S": -1.16}, "charges_of_unlike_sites_e": {"S1": -1.3, "S2": -1.04, "S3": -1.14, "S4": -1.3, "S5": -0.94, "S6": -1.09, "S7": -1.16, "S8": -1.11, "S9": -1.28, "S10": -1.28}, "mean_basin_volumes_Å3": {"Tb": 16.1, "Ga": 12.0, "Sb": 21.8, "S": 26.1}}, "ground_state": {"method": "r²SCAN", "program": "our DFT code", "energy_above_hull_meV_per_atom": 0, "magnetic_order_without_4f_moments": "none"}, "run_times": {"this_property": ["Our DFT code, r²SCAN single point with Bader charges (60 atoms, 32 k-points): 78 s on 16 vCPUs (AMD EPYC)."]}}